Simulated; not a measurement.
{"material": "amorphous Si₀.₈Nd₀.₂O₁.₉ on 4H-SiC", "family": "amorphous insulators on GaN and silicon carbide", "design": {"channel": "4H-SiC", "host": "Si", "guest": "Nd", "share": 0.2, "nitrogen": 0}, "what": "one periodic stack of amorphous Si₀.₈Nd₀.₂O₁.₉ and 4H-SiC(0001), with two interfaces", "formula": "Nd8C120H24O88Si152", "method": "Quenched from the melt with the learned potential PET-MAD, and partly relaxed in r²SCAN (our DFT code) with the channel's inner planes held. The barriers use this stack's line-up, HSE06 edges for the channel, and dielectric-dependent PBE0 edges for the vibrating glass. The channel is two mirrored halves, whose backs are capped with hydrogen and face each other across a gap.", "check_against_measurements": {"summary": "Barriers for holes were compared with 18 photoemission values from three groups, mostly of simple oxides on GaN. A change of insulator within one group's values was 0.63 eV off, against 1.03 eV for predicting no change, but among the metal oxides alone it was hardly better than predicting no change. Barriers for electrons failed the same check (1.6 eV off, no better than no change), and oxynitrides, the interface's own dipole and the other properties are unchecked.", "properties": {"barrier for holes": {"bar": "missed, with an error in a change of 0.63 eV, where 0.5 was allowed and predicting no change gives 1.03", "least_change_taken_as_resolved": "0.65 eV"}}, "failed": {"barrier for electrons": "an error in a change of 1.63 eV, against a bar of 0.50 and 1.60 for predicting no change"}}, "known_limit": "Against 12 measured cases on GaN and SiC, ten of this method's conduction edges were within about 0.8 eV, as often high as low. MgO's was about 3 eV too low, and that of an oxide of Al and Ti 1.5 eV too high. So a change in the barrier for electrons between insulators was no better than predicting none. Where our DFT code holds a lanthanide's 4f shell in the core, it uses pslibrary's PAW files with an added f projector. That projector was set by agreement with VASP, so a repeat in VASP isn't wholly independent.", "caveats": ["The learned potential treated Nd as La. DFT has Nd with its 4f shell in the core, so the edges leave out any 4f levels.", "By our own rule, a cell is partly crystallised if its cations' strongest Bragg peak is over half a perfect crystal's. Glassy ones have 0.15 to 0.4 of it, and some lie between.", "The hybrid's gaps of these glasses can miss those of real films by about 2 eV either way. Silica's is 9.9 eV against a measured 8.9 (Afanas'ev and Stesmans, 2000), and MgO's barriers on GaN are 2.3 eV for holes and 0.1 for electrons, against a measured 1.2 and 2.8 (Supardan and colleagues, 2019)."], "against_photoemission": "This very pair wasn't compared. In the check's SiO₂ on 4H-SiC, the insulator's conduction edge over the channel's valence edge is 0.13 eV above one group's measured value, and the barrier for holes is 0.88 eV above one group's measured value. This design may miss by another amount.", "quench_ps": 13.8, "partly_crystallised": false, "strongest_bragg_peak_of_the_cations": 0.243, "barriers_ev": {"electrons": 2.398, "holes": 2.406}, "r2scan_gap_at_one_k_point_ev": 1.937, "largest_force_left_ev_angstrom": 0.081, "structure_from_learned_potential": {"lattice_angstrom": [[9.228, 5.328, 0.0], [-9.228, 5.328, 0.0], [0.0, 0.0, 49.118]], "sites_fractional": [["Si", 0.9914, 0.4948, 0.5573], ["Si", 0.1641, 0.8324, 0.5571], ["Si", 0.0037, 0.9997, 0.5579], ["Si", 0.1666, 0.3349, 0.5595], ["Si", 0.329, 0.6685, 0.5586], ["Si", 0.3354, 0.1729, 0.5582], ["Si", 0.5002, 0.5025, 0.5564], ["Si", 0.6714, 0.8355, 0.5581], ["Si", 0.4997, 0.0041, 0.5585], ["Si", 0.6641, 0.3353, 0.5564], ["Si", 0.8326, 0.6657, 0.5589], ["Si", 0.8317, 0.1614, 0.5586], ["C", 0.1623, 0.6642, 0.5453], ["C", 0.332, 0.0019, 0.5459], ["C", 0.1685, 0.1704, 0.5457], ["C", 0.3315, 0.5031, 0.5461], ["C", 0.4999, 0.8348, 0.5467], ["C", 0.4987, 0.3351, 0.5434], ["C", 0.6674, 0.6687, 0.5452], ["C", 0.8356, 0.0001, 0.5448], ["C", 0.6675, 0.1675, 0.5456], ["C", 0.8307, 0.4999, 0.5444], ["C", 0.9996, 0.8317, 0.5447], ["C", 0.998, 0.3305, 0.5461], ["Si", 0.1656, 0.666, 0.5066], ["Si", 0.333, 0.0007, 0.5069], ["Si", 0.1672, 0.1677, 0.507], ["Si", 0.3326, 0.5005, 0.507], ["Si", 0.5, 0.8335, 0.5072], ["Si", 0.4996, 0.3335, 0.5059], ["Si", 0.6672, 0.6673, 0.5067], ["Si", 0.8338, 0.0, 0.5066], ["Si", 0.6669, 0.1666, 0.5068], ["Si", 0.8329, 0.5003, 0.5064], ["Si", 0.9998, 0.8328, 0.5066], ["Si", 0.9995, 0.3322, 0.5071], ["C", 0.1667, 0.5, 0.494], ["C", 0.3333, 0.8333, 0.494], ["C", 0.1667, 1.0, 0.494], ["C", 0.3333, 0.3333, 0.494], ["C", 0.5, 0.6667, 0.494], ["C", 0.5, 0.1667, 0.494], ["C", 0.6667, 0.5, 0.494], ["C", 0.8333, 0.8333, 0.494], ["C", 0.6667, 1.0, 0.494], ["C", 0.8333, 0.3333, 0.494], ["C", 0.0, 0.6667, 0.494], ["C", 0.0, 0.1667, 0.494], ["Si", 0.1667, 0.5, 0.4554], ["Si", 0.3333, 0.8333, 0.4554], ["Si", 0.1667, 1.0, 0.4554], ["Si", 0.3333, 0.3333, 0.4554], ["Si", 0.5, 0.6667, 0.4554], ["Si", 0.5, 0.1667, 0.4554], ["Si", 0.6667, 0.5, 0.4554], ["Si", 0.8333, 0.8333, 0.4554], ["Si", 0.6667, 1.0, 0.4554], ["Si", 0.8333, 0.3333, 0.4554], ["Si", 0.0, 0.6667, 0.4554], ["Si", 0.0, 0.1667, 0.4554], ["C", 0.1667, 0.6667, 0.4426], ["C", 0.3333, 0.0, 0.4426], ["C", 0.1667, 0.1667, 0.4426], ["C", 0.3333, 0.5, 0.4426], ["C", 0.5, 0.8333, 0.4426], ["C", 0.5, 0.3333, 0.4426], ["C", 0.6667, 0.6667, 0.4426], ["C", 0.8333, 0.0, 0.4426], ["C", 0.6667, 0.1667, 0.4426], ["C", 0.8333, 0.5, 0.4426], ["C", 0.0, 0.8333, 0.4426], ["C", 0.0, 0.3333, 0.4426], ["Si", 0.1667, 0.6667, 0.4041], ["Si", 0.3333, 0.0, 0.4041], ["Si", 0.1667, 0.1667, 0.4041], ["Si", 0.3333, 0.5, 0.4041], ["Si", 0.5, 0.8333, 0.4041], ["Si", 0.5, 0.3333, 0.4041], ["Si", 0.6667, 0.6667, 0.4041], ["Si", 0.8333, 0.0, 0.4041], ["Si", 0.6667, 0.1667, 0.4041], ["Si", 0.8333, 0.5, 0.4041], ["Si", 0.0, 0.8333, 0.4041], ["Si", 0.0, 0.3333, 0.4041], ["C", 1.0, 0.5, 0.3914], ["C", 0.1667, 0.8333, 0.3914], ["C", 0.0, 0.0, 0.3914], ["C", 0.1667, 0.3333, 0.3914], ["C", 0.3333, 0.6667, 0.3914], ["C", 0.3333, 0.1667, 0.3914], ["C", 0.5, 0.5, 0.3914], ["C", 0.6667, 0.8333, 0.3914], ["C", 0.5, 1.0, 0.3914], ["C", 0.6667, 0.3333, 0.3914], ["C", 0.8333, 0.6667, 0.3914], ["C", 0.8333, 0.1667, 0.3914], ["Si", 1.0, 0.5, 0.3529], ["Si", 0.1667, 0.8333, 0.3529], ["Si", 0.0, 0.0, 0.3529], ["Si", 0.1667, 0.3333, 0.3529], ["Si", 0.3333, 0.6667, 0.3529], ["Si", 0.3333, 0.1667, 0.3529], ["Si", 0.5, 0.5, 0.3529], ["Si", 0.6667, 0.8333, 0.3529], ["Si", 0.5, 1.0, 0.3529], ["Si", 0.6667, 0.3333, 0.3529], ["Si", 0.8333, 0.6667, 0.3529], ["Si", 0.8333, 0.1667, 0.3529], ["C", 0.1667, 0.6667, 0.34], ["C", 0.3333, 0.0, 0.34], ["C", 0.1667, 0.1667, 0.34], ["C", 0.3333, 0.5, 0.34], ["C", 0.5, 0.8333, 0.34], ["C", 0.5, 0.3333, 0.34], ["C", 0.6667, 0.6667, 0.34], ["C", 0.8333, 0.0, 0.34], ["C", 0.6667, 0.1667, 0.34], ["C", 0.8333, 0.5, 0.34], ["C", 0.0, 0.8333, 0.34], ["C", 0.0, 0.3333, 0.34], ["H", 0.1667, 0.6667, 0.3183], ["H", 0.3333, 0.0, 0.3183], ["H", 0.1667, 0.1667, 0.3183], ["H", 0.3333, 0.5, 0.3183], ["H", 0.5, 0.8333, 0.3183], ["H", 0.5, 0.3333, 0.3183], ["H", 0.6667, 0.6667, 0.3183], ["H", 0.8333, 0.0, 0.3183], ["H", 0.6667, 0.1667, 0.3183], ["H", 0.8333, 0.5, 0.3183], ["H", 0.0, 0.8333, 0.3183], ["H", 0.0, 0.3333, 0.3183], ["Si", 0.0027, 0.5051, 0.9992], ["Si", 0.1649, 0.8402, 0.001], ["Si", 0.9963, 0.0025, 0.0003], ["Si", 0.1672, 0.3342, 0.0008], ["Si", 0.3287, 0.668, 0.9989], ["Si", 0.3374, 0.1713, 0.9995], ["Si", 0.5015, 0.502, 0.0009], ["Si", 0.6642, 0.8302, 0.0012], ["Si", 0.5034, 0.0043, 0.0003], ["Si", 0.6696, 0.3315, 0.9999], ["Si", 0.8287, 0.6671, 0.9999], ["Si", 0.8323, 0.1674, 0.0019], ["C", 0.166, 0.6714, 0.0126], ["C", 0.3353, 0.0038, 0.0124], ["C", 0.1676, 0.1669, 0.0124], ["C", 0.3335, 0.5028, 0.0122], ["C", 0.4971, 0.8332, 0.0118], ["C", 0.5029, 0.3354, 0.0123], ["C", 0.6657, 0.6662, 0.0145], ["C", 0.8307, 0.9996, 0.0134], ["C", 0.6669, 0.1676, 0.0146], ["C", 0.8346, 0.502, 0.0115], ["C", 0.9959, 0.8347, 0.0125], ["C", 0.0011, 0.3368, 0.0126], ["Si", 0.1666, 0.6674, 0.0512], ["Si", 0.334, 0.001, 0.0512], ["Si", 0.167, 0.1666, 0.0512], ["Si", 0.3335, 0.501, 0.0512], ["Si", 0.4991, 0.8331, 0.051], ["Si", 0.5007, 0.3335, 0.0512], ["Si", 0.6666, 0.6664, 0.052], ["Si", 0.8327, 0.9996, 0.0517], ["Si", 0.6664, 0.1668, 0.052], ["Si", 0.8336, 0.5003, 0.0509], ["Si", 0.9988, 0.8333, 0.0513], ["Si", 0.0002, 0.3344, 0.0513], ["C", 0.1667, 0.5, 0.064], ["C", 0.3333, 0.8333, 0.064], ["C", 0.1667, 1.0, 0.064], ["C", 0.3333, 0.3333, 0.064], ["C", 0.5, 0.6667, 0.064], ["C", 0.5, 0.1667, 0.064], ["C", 0.6667, 0.5, 0.064], ["C", 0.8333, 0.8333, 0.064], ["C", 0.6667, 1.0, 0.064], ["C", 0.8333, 0.3333, 0.064], ["C", 0.0, 0.6667, 0.064], ["C", 0.0, 0.1667, 0.064], ["Si", 0.1667, 0.5, 0.1025], ["Si", 0.3333, 0.8333, 0.1025], ["Si", 0.1667, 1.0, 0.1025], ["Si", 0.3333, 0.3333, 0.1025], ["Si", 0.5, 0.6667, 0.1025], ["Si", 0.5, 0.1667, 0.1025], ["Si", 0.6667, 0.5, 0.1025], ["Si", 0.8333, 0.8333, 0.1025], ["Si", 0.6667, 1.0, 0.1025], ["Si", 0.8333, 0.3333, 0.1025], ["Si", 0.0, 0.6667, 0.1025], ["Si", 0.0, 0.1667, 0.1025], ["C", 0.1667, 0.6667, 0.1154], ["C", 0.3333, 0.0, 0.1154], ["C", 0.1667, 0.1667, 0.1154], ["C", 0.3333, 0.5, 0.1154], ["C", 0.5, 0.8333, 0.1154], ["C", 0.5, 0.3333, 0.1154], ["C", 0.6667, 0.6667, 0.1154], ["C", 0.8333, 0.0, 0.1154], ["C", 0.6667, 0.1667, 0.1154], ["C", 0.8333, 0.5, 0.1154], ["C", 0.0, 0.8333, 0.1154], ["C", 0.0, 0.3333, 0.1154], ["Si", 0.1667, 0.6667, 0.1538], ["Si", 0.3333, 0.0, 0.1538], ["Si", 0.1667, 0.1667, 0.1538], ["Si", 0.3333, 0.5, 0.1538], ["Si", 0.5, 0.8333, 0.1538], ["Si", 0.5, 0.3333, 0.1538], ["Si", 0.6667, 0.6667, 0.1538], ["Si", 0.8333, 0.0, 0.1538], ["Si", 0.6667, 0.1667, 0.1538], ["Si", 0.8333, 0.5, 0.1538], ["Si", 0.0, 0.8333, 0.1538], ["Si", 0.0, 0.3333, 0.1538], ["C", 1.0, 0.5, 0.1665], ["C", 0.1667, 0.8333, 0.1665], ["C", 0.0, 0.0, 0.1665], ["C", 0.1667, 0.3333, 0.1665], ["C", 0.3333, 0.6667, 0.1665], ["C", 0.3333, 0.1667, 0.1665], ["C", 0.5, 0.5, 0.1665], ["C", 0.6667, 0.8333, 0.1665], ["C", 0.5, 1.0, 0.1665], ["C", 0.6667, 0.3333, 0.1665], ["C", 0.8333, 0.6667, 0.1665], ["C", 0.8333, 0.1667, 0.1665], ["Si", 1.0, 0.5, 0.205], ["Si", 0.1667, 0.8333, 0.205], ["Si", 0.0, 0.0, 0.205], ["Si", 0.1667, 0.3333, 0.205], ["Si", 0.3333, 0.6667, 0.205], ["Si", 0.3333, 0.1667, 0.205], ["Si", 0.5, 0.5, 0.205], ["Si", 0.6667, 0.8333, 0.205], ["Si", 0.5, 1.0, 0.205], ["Si", 0.6667, 0.3333, 0.205], ["Si", 0.8333, 0.6667, 0.205], ["Si", 0.8333, 0.1667, 0.205], ["C", 0.1667, 0.6667, 0.2179], ["C", 0.3333, 0.0, 0.2179], ["C", 0.1667, 0.1667, 0.2179], ["C", 0.3333, 0.5, 0.2179], ["C", 0.5, 0.8333, 0.2179], ["C", 0.5, 0.3333, 0.2179], ["C", 0.6667, 0.6667, 0.2179], ["C", 0.8333, 0.0, 0.2179], ["C", 0.6667, 0.1667, 0.2179], ["C", 0.8333, 0.5, 0.2179], ["C", 0.0, 0.8333, 0.2179], ["C", 0.0, 0.3333, 0.2179], ["H", 0.1667, 0.6667, 0.2397], ["H", 0.3333, 0.0, 0.2397], ["H", 0.1667, 0.1667, 0.2397], ["H", 0.3333, 0.5, 0.2397], ["H", 0.5, 0.8333, 0.2397], ["H", 0.5, 0.3333, 0.2397], ["H", 0.6667, 0.6667, 0.2397], ["H", 0.8333, 0.0, 0.2397], ["H", 0.6667, 0.1667, 0.2397], ["H", 0.8333, 0.5, 0.2397], ["H", 0.0, 0.8333, 0.2397], ["H", 0.0, 0.3333, 0.2397], ["Si", 0.2357, 0.7469, 0.6112], ["O", 0.2932, 0.0476, 0.7852], ["Si", 0.5081, 0.3521, 0.6019], ["O", 0.3036, 0.6603, 0.9654], ["O", 0.5512, 0.4132, 0.8724], ["O", 0.6445, 0.3388, 0.5895], ["O", 0.0299, 0.4485, 0.7105], ["O", 0.4673, 0.7811, 0.739], ["O", 0.3552, 0.1912, 0.7374], ["Si", 0.1665, 0.3238, 0.9354], ["O", 0.0372, 0.9549, 0.6634], ["O", 0.3774, 0.5387, 0.7066], ["O", 0.8619, 0.1246, 0.7951], ["Nd", 0.8832, 0.3003, 0.8897], ["O", 0.2912, 0.7161, 0.8095], ["O", 0.2978, 0.3021, 0.9247], ["Si", 0.6248, 0.3393, 0.8907], ["Si", 0.1668, 0.3569, 0.6258], ["Si", 0.4415, 0.1147, 0.8064], ["O", 0.3509, 0.1846, 0.9662], ["O", 0.2948, 0.4964, 0.64], ["Si", 0.1095, 0.3908, 0.8433], ["O", 0.666, 0.8663, 0.8781], ["O", 0.4696, 0.5411, 0.7557], ["O", 0.6938, 0.1499, 0.9228], ["O", 0.3095, 0.6773, 0.5923], ["Si", 0.6446, 0.8205, 0.9106], ["O", 0.5182, 0.5157, 0.9673], ["O", 0.8278, 0.9395, 0.8333], ["Si", 0.1622, 0.5985, 0.9452], ["O", 0.6261, 0.2063, 0.874], ["O", 0.3695, 0.8583, 0.8571], ["O", 0.4924, 0.999, 0.8115], ["O", 0.2796, 0.4571, 0.8433], ["Si", 0.0023, 0.0813, 0.6571], ["O", 0.5384, 0.3806, 0.6339], ["O", 0.6913, 0.8505, 0.5915], ["Si", 0.2665, 0.0333, 0.7493], ["O", 0.0937, 0.6379, 0.631], ["O", 0.2856, 0.0231, 0.9241], ["Nd", 0.9775, 0.833, 0.6228], ["O", 0.1698, 0.3444, 0.5927], ["O", 0.5754, 0.036, 0.7147], ["O", 0.8379, 0.3597, 0.8014], ["Si", 0.6176, 0.5053, 0.8449], ["Si", 0.9357, 0.2946, 0.7903], ["O", 0.6578, 0.8024, 0.9684], ["O", 0.5668, 0.2654, 0.795], ["O", 0.5275, 0.027, 0.9671], ["O", 0.1586, 0.7275, 0.9265], ["O", 0.4968, 0.0143, 0.5916], ["Si", 0.6376, 0.3255, 0.6497], ["Si", 0.9184, 0.8975, 0.7499], ["Nd", 0.0453, 0.6335, 0.8185], ["Si", 0.6562, 0.6607, 0.9543], ["O", 0.0851, 0.3889, 0.8076], ["Si", 0.3636, 0.1997, 0.9334], ["O", 0.0007, 0.2398, 0.8573], ["O", 0.7854, 0.5552, 0.7847], ["O", 0.8037, 0.6657, 0.9664], ["Nd", 0.4672, 0.9857, 0.8956], ["O", 0.6298, 0.9686, 0.6315], ["O", 0.4999, 0.4891, 0.5896], ["Nd", 0.5157, 0.3937, 0.7159], ["O", 0.8658, 0.9905, 0.7337], ["O", 0.0188, 0.3658, 0.6342], ["O", 0.9446, 0.1474, 0.6795], ["Nd", 0.2231, 0.5746, 0.6769], ["O", 0.9686, 0.4782, 0.5902], ["O", 0.362, 0.2029, 0.5915], ["O", 0.8196, 0.1379, 0.5922], ["O", 0.0943, 0.9643, 0.7493], ["Nd", 0.8188, 0.1572, 0.7139], ["Si", 0.0608, 0.4874, 0.7418], ["Si", 0.6795, 0.164, 0.9543], ["O", 0.347, 0.8673, 0.6327], ["O", 0.5544, 0.1542, 0.6405], ["Si", 0.4186, 0.8407, 0.8277], ["O", 0.5435, 0.7888, 0.8286], ["Si", 0.1831, 0.025, 0.8143], ["O", 0.6409, 0.6717, 0.9219], ["O", 0.2281, 0.5471, 0.7512], ["O", 0.0274, 0.1751, 0.9244], ["Si", 0.393, 0.6062, 0.7366], ["O", 0.5116, 0.2609, 0.9169], ["O", 0.6782, 0.3084, 0.967], ["O", 0.8723, 0.9926, 0.6331], ["O", 0.3379, 0.1203, 0.8306], ["O", 0.021, 0.5218, 0.9656], ["O", 0.0502, 0.4994, 0.8538], ["O", 0.8518, 0.7269, 0.7415], ["O", 0.8186, 0.1639, 0.9689], ["Si", 0.7594, 0.9925, 0.6114], ["O", 0.0918, 0.8621, 0.8231], ["Si", 0.9551, 0.0052, 0.935], ["O", 0.169, 0.824, 0.5914], ["Si", 0.6826, 0.8179, 0.8477], ["O", 0.8091, 0.4228, 0.6383], ["O", 0.6296, 0.3448, 0.6813], ["Si", 0.5062, 0.0068, 0.6245], ["O", 0.5039, 0.825, 0.9189], ["O", 0.3222, 0.9241, 0.7412], ["O", 0.1698, 0.3347, 0.9679], ["O", 0.0022, 0.5906, 0.7556], ["O", 0.7971, 0.945, 0.9234], ["Nd", 0.3691, 0.5345, 0.8005], ["Si", 0.91, 0.0104, 0.8053], ["O", 0.0163, 0.8969, 0.9252], ["Si", 0.8398, 0.5782, 0.7523], ["O", 0.7273, 0.4406, 0.7359], ["Si", 0.4276, 0.8895, 0.721], ["O", 0.9875, 0.0136, 0.9673], ["O", 0.3297, 0.7925, 0.696], ["O", 0.7874, 0.4429, 0.9003], ["O", 0.1395, 0.2087, 0.64], ["O", 0.0876, 0.1015, 0.8097], ["O", 0.9653, 0.3278, 0.758], ["O", 0.7471, 0.4711, 0.8345], ["O", 0.1512, 0.4648, 0.9255], ["O", 0.5233, 0.4686, 0.8181], ["Si", 0.7158, 0.4099, 0.8032], ["O", 0.8358, 0.6636, 0.5914], ["Si", 0.1462, 0.8708, 0.9358], ["Si", 0.9583, 0.4663, 0.6227], ["O", 0.8747, 0.8896, 0.7825], ["O", 0.1588, 0.8611, 0.9682], ["O", 0.0156, 0.9953, 0.5901], ["O", 0.6944, 0.6755, 0.8521]]}, "structure_after_r2scan": {"lattice_angstrom": [[9.228, 5.328, 0.0], [-9.228, 5.328, 0.0], [0.0, 0.0, 49.118]], "sites_fractional": [["Si", 0.991, 0.4937, 0.5575], ["Si", 0.1642, 0.8316, 0.557], ["Si", 0.0039, 0.9995, 0.5576], ["Si", 0.1658, 0.3336, 0.5591], ["Si", 0.3286, 0.6676, 0.5586], ["Si", 0.3351, 0.172, 0.5581], ["Si", 0.4997, 0.5017, 0.5565], ["Si", 0.6706, 0.8345, 0.5578], ["Si", 0.4997, 0.0033, 0.5583], ["Si", 0.6642, 0.3346, 0.5564], ["Si", 0.8318, 0.6647, 0.5588], ["Si", 0.8314, 0.1602, 0.5585], ["C", 0.1617, 0.6631, 0.5453], ["C", 0.332, 0.0011, 0.5459], ["C", 0.1685, 0.1699, 0.5454], ["C", 0.3313, 0.5023, 0.5461], ["C", 0.4993, 0.834, 0.5466], ["C", 0.4987, 0.3344, 0.5433], ["C", 0.6666, 0.6677, 0.5451], ["C", 0.8353, 0.9993, 0.5446], ["C", 0.6673, 0.1669, 0.5456], ["C", 0.8308, 0.4991, 0.5444], ["C", 0.9995, 0.8311, 0.5447], ["C", 0.9976, 0.3298, 0.5461], ["Si", 0.1653, 0.6656, 0.5068], ["Si", 0.3329, 0.0006, 0.507], ["Si", 0.1673, 0.1676, 0.507], ["Si", 0.3327, 0.5004, 0.5071], ["Si", 0.4998, 0.8332, 0.5073], ["Si", 0.4995, 0.3334, 0.506], ["Si", 0.6671, 0.6671, 0.5068], ["Si", 0.8339, 0.9999, 0.5067], ["Si", 0.667, 0.1666, 0.5069], ["Si", 0.8329, 0.5001, 0.5065], ["Si", 0.9997, 0.8325, 0.5067], ["Si", 0.9993, 0.332, 0.5071], ["C", 0.1667, 0.5, 0.494], ["C", 0.3333, 0.8333, 0.494], ["C", 0.1667, 1.0, 0.494], ["C", 0.3333, 0.3333, 0.494], ["C", 0.5, 0.6667, 0.494], ["C", 0.5, 0.1667, 0.494], ["C", 0.6667, 0.5, 0.494], ["C", 0.8333, 0.8333, 0.494], ["C", 0.6667, 1.0, 0.494], ["C", 0.8333, 0.3333, 0.494], ["C", 0.0, 0.6667, 0.494], ["C", 0.0, 0.1667, 0.494], ["Si", 0.1667, 0.5, 0.4554], ["Si", 0.3333, 0.8333, 0.4554], ["Si", 0.1667, 1.0, 0.4554], ["Si", 0.3333, 0.3333, 0.4554], ["Si", 0.5, 0.6667, 0.4554], ["Si", 0.5, 0.1667, 0.4554], ["Si", 0.6667, 0.5, 0.4554], ["Si", 0.8333, 0.8333, 0.4554], ["Si", 0.6667, 1.0, 0.4554], ["Si", 0.8333, 0.3333, 0.4554], ["Si", 0.0, 0.6667, 0.4554], ["Si", 0.0, 0.1667, 0.4554], ["C", 0.1667, 0.6667, 0.4426], ["C", 0.3333, 0.0, 0.4426], ["C", 0.1667, 0.1667, 0.4426], ["C", 0.3333, 0.5, 0.4426], ["C", 0.5, 0.8333, 0.4426], ["C", 0.5, 0.3333, 0.4426], ["C", 0.6667, 0.6667, 0.4426], ["C", 0.8333, 0.0, 0.4426], ["C", 0.6667, 0.1667, 0.4426], ["C", 0.8333, 0.5, 0.4426], ["C", 0.0, 0.8333, 0.4426], ["C", 0.0, 0.3333, 0.4426], ["Si", 0.1667, 0.6667, 0.4041], ["Si", 0.3333, 0.0, 0.4041], ["Si", 0.1667, 0.1667, 0.4041], ["Si", 0.3333, 0.5, 0.4041], ["Si", 0.5, 0.8333, 0.4041], ["Si", 0.5, 0.3333, 0.4041], ["Si", 0.6667, 0.6667, 0.4041], ["Si", 0.8333, 0.0, 0.4041], ["Si", 0.6667, 0.1667, 0.4041], ["Si", 0.8333, 0.5, 0.4041], ["Si", 0.0, 0.8333, 0.4041], ["Si", 0.0, 0.3333, 0.4041], ["C", 1.0, 0.5, 0.3914], ["C", 0.1667, 0.8333, 0.3914], ["C", 0.0, 0.0, 0.3914], ["C", 0.1667, 0.3333, 0.3914], ["C", 0.3333, 0.6667, 0.3914], ["C", 0.3333, 0.1667, 0.3914], ["C", 0.5, 0.5, 0.3914], ["C", 0.6667, 0.8333, 0.3914], ["C", 0.5, 1.0, 0.3914], ["C", 0.6667, 0.3333, 0.3914], ["C", 0.8333, 0.6667, 0.3914], ["C", 0.8333, 0.1667, 0.3914], ["Si", 1.0, 0.5, 0.3529], ["Si", 0.1667, 0.8333, 0.3529], ["Si", 0.0, 0.0, 0.3529], ["Si", 0.1667, 0.3333, 0.3529], ["Si", 0.3333, 0.6667, 0.3529], ["Si", 0.3333, 0.1667, 0.3529], ["Si", 0.5, 0.5, 0.3529], ["Si", 0.6667, 0.8333, 0.3529], ["Si", 0.5, 1.0, 0.3529], ["Si", 0.6667, 0.3333, 0.3529], ["Si", 0.8333, 0.6667, 0.3529], ["Si", 0.8333, 0.1667, 0.3529], ["C", 0.1667, 0.6667, 0.34], ["C", 0.3333, 0.0, 0.34], ["C", 0.1667, 0.1667, 0.34], ["C", 0.3333, 0.5, 0.34], ["C", 0.5, 0.8333, 0.34], ["C", 0.5, 0.3333, 0.34], ["C", 0.6667, 0.6667, 0.34], ["C", 0.8333, 0.0, 0.34], ["C", 0.6667, 0.1667, 0.34], ["C", 0.8333, 0.5, 0.34], ["C", 0.0, 0.8333, 0.34], ["C", 0.0, 0.3333, 0.34], ["H", 0.1667, 0.6667, 0.3183], ["H", 0.3333, 0.0, 0.3183], ["H", 0.1667, 0.1667, 0.3183], ["H", 0.3333, 0.5, 0.3183], ["H", 0.5, 0.8333, 0.3183], ["H", 0.5, 0.3333, 0.3183], ["H", 0.6667, 0.6667, 0.3183], ["H", 0.8333, 0.0, 0.3183], ["H", 0.6667, 0.1667, 0.3183], ["H", 0.8333, 0.5, 0.3183], ["H", 0.0, 0.8333, 0.3183], ["H", 0.0, 0.3333, 0.3183], ["Si", 0.0036, 0.503, 0.999], ["Si", 0.1655, 0.8377, 0.0008], ["Si", 0.9971, 0.0006, 0.0001], ["Si", 0.1681, 0.3321, 0.0006], ["Si", 0.3293, 0.6661, 0.9989], ["Si", 0.3375, 0.1686, 0.9994], ["Si", 0.5015, 0.4997, 0.0009], ["Si", 0.6646, 0.8283, 0.0009], ["Si", 0.5041, 0.0021, 0.0002], ["Si", 0.6698, 0.3294, 0.9996], ["Si", 0.8299, 0.6654, 0.0001], ["Si", 0.8336, 0.166, 0.0019], ["C", 0.1665, 0.6697, 0.0126], ["C", 0.3357, 0.0016, 0.0122], ["C", 0.1681, 0.1652, 0.0123], ["C", 0.3337, 0.5009, 0.0122], ["C", 0.4978, 0.8315, 0.0117], ["C", 0.503, 0.3332, 0.0122], ["C", 0.6661, 0.6646, 0.0145], ["C", 0.8314, 0.9979, 0.0132], ["C", 0.6676, 0.166, 0.0145], ["C", 0.8351, 0.4999, 0.0114], ["C", 0.9971, 0.8333, 0.0125], ["C", 0.0023, 0.3351, 0.0124], ["Si", 0.1666, 0.6671, 0.0511], ["Si", 0.3341, 0.0005, 0.0511], ["Si", 0.167, 0.1661, 0.0511], ["Si", 0.3335, 0.5006, 0.0511], ["Si", 0.4992, 0.8327, 0.0509], ["Si", 0.5007, 0.3331, 0.051], ["Si", 0.6666, 0.6662, 0.0519], ["Si", 0.8327, 0.9991, 0.0515], ["Si", 0.6665, 0.1665, 0.0519], ["Si", 0.8336, 0.4998, 0.0508], ["Si", 0.9989, 0.8331, 0.0512], ["Si", 0.0004, 0.3341, 0.0512], ["C", 0.1667, 0.5, 0.064], ["C", 0.3333, 0.8333, 0.064], ["C", 0.1667, 1.0, 0.064], ["C", 0.3333, 0.3333, 0.064], ["C", 0.5, 0.6667, 0.064], ["C", 0.5, 0.1667, 0.064], ["C", 0.6667, 0.5, 0.064], ["C", 0.8333, 0.8333, 0.064], ["C", 0.6667, 1.0, 0.064], ["C", 0.8333, 0.3333, 0.064], ["C", 0.0, 0.6667, 0.064], ["C", 0.0, 0.1667, 0.064], ["Si", 0.1667, 0.5, 0.1025], ["Si", 0.3333, 0.8333, 0.1025], ["Si", 0.1667, 1.0, 0.1025], ["Si", 0.3333, 0.3333, 0.1025], ["Si", 0.5, 0.6667, 0.1025], ["Si", 0.5, 0.1667, 0.1025], ["Si", 0.6667, 0.5, 0.1025], ["Si", 0.8333, 0.8333, 0.1025], ["Si", 0.6667, 1.0, 0.1025], ["Si", 0.8333, 0.3333, 0.1025], ["Si", 0.0, 0.6667, 0.1025], ["Si", 0.0, 0.1667, 0.1025], ["C", 0.1667, 0.6667, 0.1154], ["C", 0.3333, 0.0, 0.1154], ["C", 0.1667, 0.1667, 0.1154], ["C", 0.3333, 0.5, 0.1154], ["C", 0.5, 0.8333, 0.1154], ["C", 0.5, 0.3333, 0.1154], ["C", 0.6667, 0.6667, 0.1154], ["C", 0.8333, 0.0, 0.1154], ["C", 0.6667, 0.1667, 0.1154], ["C", 0.8333, 0.5, 0.1154], ["C", 0.0, 0.8333, 0.1154], ["C", 0.0, 0.3333, 0.1154], ["Si", 0.1667, 0.6667, 0.1538], ["Si", 0.3333, 0.0, 0.1538], ["Si", 0.1667, 0.1667, 0.1538], ["Si", 0.3333, 0.5, 0.1538], ["Si", 0.5, 0.8333, 0.1538], ["Si", 0.5, 0.3333, 0.1538], ["Si", 0.6667, 0.6667, 0.1538], ["Si", 0.8333, 0.0, 0.1538], ["Si", 0.6667, 0.1667, 0.1538], ["Si", 0.8333, 0.5, 0.1538], ["Si", 0.0, 0.8333, 0.1538], ["Si", 0.0, 0.3333, 0.1538], ["C", 1.0, 0.5, 0.1665], ["C", 0.1667, 0.8333, 0.1665], ["C", 0.0, 0.0, 0.1665], ["C", 0.1667, 0.3333, 0.1665], ["C", 0.3333, 0.6667, 0.1665], ["C", 0.3333, 0.1667, 0.1665], ["C", 0.5, 0.5, 0.1665], ["C", 0.6667, 0.8333, 0.1665], ["C", 0.5, 1.0, 0.1665], ["C", 0.6667, 0.3333, 0.1665], ["C", 0.8333, 0.6667, 0.1665], ["C", 0.8333, 0.1667, 0.1665], ["Si", 1.0, 0.5, 0.205], ["Si", 0.1667, 0.8333, 0.205], ["Si", 0.0, 0.0, 0.205], ["Si", 0.1667, 0.3333, 0.205], ["Si", 0.3333, 0.6667, 0.205], ["Si", 0.3333, 0.1667, 0.205], ["Si", 0.5, 0.5, 0.205], ["Si", 0.6667, 0.8333, 0.205], ["Si", 0.5, 1.0, 0.205], ["Si", 0.6667, 0.3333, 0.205], ["Si", 0.8333, 0.6667, 0.205], ["Si", 0.8333, 0.1667, 0.205], ["C", 0.1667, 0.6667, 0.2179], ["C", 0.3333, 0.0, 0.2179], ["C", 0.1667, 0.1667, 0.2179], ["C", 0.3333, 0.5, 0.2179], ["C", 0.5, 0.8333, 0.2179], ["C", 0.5, 0.3333, 0.2179], ["C", 0.6667, 0.6667, 0.2179], ["C", 0.8333, 0.0, 0.2179], ["C", 0.6667, 0.1667, 0.2179], ["C", 0.8333, 0.5, 0.2179], ["C", 0.0, 0.8333, 0.2179], ["C", 0.0, 0.3333, 0.2179], ["H", 0.1667, 0.6667, 0.2397], ["H", 0.3333, 0.0, 0.2397], ["H", 0.1667, 0.1667, 0.2397], ["H", 0.3333, 0.5, 0.2397], ["H", 0.5, 0.8333, 0.2397], ["H", 0.5, 0.3333, 0.2397], ["H", 0.6667, 0.6667, 0.2397], ["H", 0.8333, 0.0, 0.2397], ["H", 0.6667, 0.1667, 0.2397], ["H", 0.8333, 0.5, 0.2397], ["H", 0.0, 0.8333, 0.2397], ["H", 0.0, 0.3333, 0.2397], ["Si", 0.2355, 0.745, 0.6115], ["O", 0.3123, 0.0157, 0.7859], ["Si", 0.5082, 0.3508, 0.6019], ["O", 0.306, 0.6582, 0.9653], ["O", 0.5615, 0.4011, 0.873], ["O", 0.6442, 0.3379, 0.5894], ["O", 0.0527, 0.425, 0.7123], ["O", 0.4896, 0.7466, 0.7404], ["O", 0.3671, 0.1535, 0.7378], ["Si", 0.1711, 0.3192, 0.9353], ["O", 0.0404, 0.9463, 0.6621], ["O", 0.3868, 0.4983, 0.7095], ["O", 0.8875, 0.0977, 0.795], ["Nd", 0.8859, 0.2851, 0.8899], ["O", 0.3055, 0.6934, 0.8122], ["O", 0.2999, 0.2931, 0.9243], ["Si", 0.6365, 0.3312, 0.8917], ["Si", 0.1634, 0.3508, 0.6251], ["Si", 0.4616, 0.0849, 0.8066], ["O", 0.3521, 0.1787, 0.966], ["O", 0.2943, 0.4899, 0.6391], ["Si", 0.1215, 0.3721, 0.8453], ["O", 0.6838, 0.834, 0.8771], ["O", 0.4785, 0.5039, 0.7589], ["O", 0.6972, 0.1419, 0.923], ["O", 0.3082, 0.6758, 0.5923], ["Si", 0.6527, 0.8083, 0.9096], ["O", 0.5189, 0.5119, 0.9674], ["O", 0.8467, 0.9181, 0.8336], ["Si", 0.1646, 0.5933, 0.9452], ["O", 0.6377, 0.1967, 0.875], ["O", 0.4086, 0.8536, 0.8585], ["O", 0.5161, 0.9716, 0.8109], ["O", 0.2908, 0.4385, 0.8459], ["Si", 0.0032, 0.0708, 0.6562], ["O", 0.5397, 0.3802, 0.6338], ["O", 0.6897, 0.8478, 0.5911], ["Si", 0.2865, 0.9961, 0.7499], ["O", 0.0925, 0.6367, 0.6308], ["O", 0.2936, 0.0163, 0.924], ["Nd", 0.983, 0.8333, 0.6206], ["O", 0.1675, 0.3403, 0.5922], ["O", 0.6056, 0.0046, 0.7173], ["O", 0.8541, 0.3272, 0.8026], ["Si", 0.6275, 0.4774, 0.8441], ["Si", 0.9563, 0.2673, 0.7916], ["O", 0.6578, 0.7983, 0.9681], ["O", 0.5835, 0.2355, 0.7944], ["O", 0.5298, 0.023, 0.9669], ["O", 0.1616, 0.7221, 0.9262], ["O", 0.498, 0.0133, 0.5914], ["Si", 0.6372, 0.3239, 0.6496], ["Si", 0.9409, 0.8639, 0.751], ["Nd", 0.0594, 0.6057, 0.8171], ["Si", 0.658, 0.6563, 0.9549], ["O", 0.1041, 0.3671, 0.8088], ["Si", 0.3688, 0.1936, 0.9334], ["O", 0.008, 0.2223, 0.8591], ["O", 0.8077, 0.5272, 0.7868], ["O", 0.8058, 0.663, 0.9667], ["Nd", 0.4741, 0.9826, 0.8968], ["O", 0.6301, 0.9662, 0.6312], ["O", 0.4998, 0.4874, 0.5896], ["Nd", 0.5265, 0.3644, 0.7196], ["O", 0.897, 0.9628, 0.7347], ["O", 0.0179, 0.3623, 0.6339], ["O", 0.9475, 0.1352, 0.6793], ["Nd", 0.2432, 0.5458, 0.6796], ["O", 0.967, 0.4747, 0.5904], ["O", 0.362, 0.2019, 0.5914], ["O", 0.82, 0.1342, 0.5921], ["O", 0.1134, 0.9168, 0.7503], ["Nd", 0.8458, 0.1272, 0.7176], ["Si", 0.0798, 0.4609, 0.7436], ["Si", 0.6817, 0.1604, 0.9544], ["O", 0.3471, 0.868, 0.6324], ["O", 0.5547, 0.1533, 0.6402], ["Si", 0.4409, 0.8192, 0.829], ["O", 0.5595, 0.7588, 0.8282], ["Si", 0.204, 0.9944, 0.815], ["O", 0.6457, 0.6618, 0.9223], ["O", 0.2452, 0.5218, 0.7542], ["O", 0.0291, 0.172, 0.9243], ["Si", 0.4073, 0.5718, 0.7393], ["O", 0.5179, 0.2528, 0.9173], ["O", 0.6783, 0.3045, 0.9667], ["O", 0.8718, 0.984, 0.6325], ["O", 0.3592, 0.089, 0.8312], ["O", 0.0232, 0.5178, 0.9654], ["O", 0.0578, 0.4798, 0.8538], ["O", 0.8639, 0.692, 0.7427], ["O", 0.822, 0.1637, 0.9688], ["Si", 0.7593, 0.9882, 0.6111], ["O", 0.1102, 0.8316, 0.8236], ["Si", 0.9595, 0.0013, 0.9347], ["O", 0.1682, 0.8221, 0.5915], ["Si", 0.7015, 0.79, 0.8469], ["O", 0.8087, 0.4204, 0.6385], ["O", 0.6265, 0.3425, 0.6813], ["Si", 0.507, 0.0055, 0.6242], ["O", 0.5144, 0.8197, 0.9163], ["O", 0.3498, 0.8928, 0.7426], ["O", 0.1741, 0.331, 0.9676], ["O", 0.0185, 0.5614, 0.7575], ["O", 0.802, 0.9375, 0.9228], ["Nd", 0.381, 0.5137, 0.803], ["Si", 0.9334, 0.9828, 0.8059], ["O", 0.0248, 0.8967, 0.9247], ["Si", 0.854, 0.5455, 0.754], ["O", 0.7403, 0.4048, 0.7387], ["Si", 0.4555, 0.8588, 0.7223], ["O", 0.989, 0.0094, 0.967], ["O", 0.3596, 0.7658, 0.6969], ["O", 0.7996, 0.4359, 0.9006], ["O", 0.1374, 0.2036, 0.6395], ["O", 0.1104, 0.0732, 0.8107], ["O", 0.9839, 0.3, 0.7591], ["O", 0.75, 0.4308, 0.8352], ["O", 0.157, 0.4611, 0.9254], ["O", 0.5264, 0.4354, 0.8183], ["Si", 0.7317, 0.3763, 0.8039], ["O", 0.8343, 0.6615, 0.5913], ["Si", 0.1508, 0.8656, 0.9357], ["Si", 0.959, 0.4655, 0.623], ["O", 0.8983, 0.8604, 0.7835], ["O", 0.1596, 0.8557, 0.968], ["O", 0.0184, 0.997, 0.5897], ["O", 0.7196, 0.6507, 0.8482]]}, "definitions": "The barrier for holes is the channel's valence edge less the insulator's, and that for electrons is the insulator's conduction edge less the channel's. By our own rule, the glass's valence edge passes over one filled level for every 20 anions, which in oxides usually puts it 0.2 to 0.7 eV under the highest, and with nitrogen can put it further. Its conduction edge passes over up to as many empty levels that are spread over fewer than ten atoms.", "run_times": ["r²SCAN and HSE06 on the channel's crystal in our DFT code (8 atoms): 8 s on 16 vCPUs (Intel Xeon).", "melt, quench and vibrations of the glass with PET-MAD, 6 runs (116 atoms): 2,160 to 2,812 s each on 4 vCPUs (AMD EPYC).", "r²SCAN relaxation of the glass in our DFT code, 6 runs (116 atoms): 204 to 504 s each on 16 vCPUs (AMD EPYC, Intel Xeon).", "levels of the glass in our DFT code, once with HSE06 and twice with dielectric-dependent PBE0, 6 runs (116 atoms): 212 to 333 s each on 16 vCPUs (AMD EPYC).", "melt and quench of the insulator on the channel with PET-MAD, 10 runs (296 atoms): 753 to 2,595 s each on 16 vCPUs (AMD EPYC, Intel Xeon).", "r²SCAN relaxation of the stack in our DFT code, 10 runs (392 atoms): 276 to 676 s each on 16 vCPUs (AMD EPYC, Intel Xeon)."]}